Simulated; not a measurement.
{"formula": "C4H6AgN3", "space_group": "I-42d", "property": "point defect", "of": {"defect": "Ag vacancy"}, "method": {"name": "r²SCAN+rVV10 supercell at one k-point, searched from several starting structures in PBEsol, corrected for its size, and set against HSE06's band edges", "program": "VASP 6.6.1, with our DFT code for the band edges and the permittivity, and pydefect 0.10.1 for the correction"}, "notes": ["Charges from +3 to −1 were calculated, in a supercell of 112 atoms whose images lie 9.8 Å apart. There, at one mean-value k-point, away from Γ, VASP relaxed eleven defect structures with PBEsol, and then, with r²SCAN+rVV10, the best at each charge that the defect held. A relaxation stops, often at its first step in the second functional, once it is predicted to gain under 4 meV more in the first or 8 meV in the second, and that gain is counted. One that runs out of steps may have up to 50 meV left. The size correction (after Kumagai and Oba) uses a static permittivity of 3.3 to 4.2 by axis.", "The remaining notes are on the crystal's structure and ground state.", "The gap in r²SCAN+rVV10 is typically 20 to 30% too narrow, by our tests."], "caution": "Some of these results are doubtful; see the notes after them.", "structure": {"cell": {"a": 14.864, "c": 4.901}, "sites": [["Ag", "8d", 0.1836, 0.25, 0.125], ["C", "16e", 0.0027, 0.639, 0.5018], ["C", "16e", 0.0325, 0.7025, 0.2869], ["N", "8d", 0.0233, 0.25, 0.125], ["N", "16e", 0.1183, 0.7194, 0.2301], ["H", "16e", 0.0483, 0.17, 0.6186], ["H", "16e", 0.0278, 0.0789, 0.8372], ["H", "16e", 0.0597, 0.619, 0.6281]], "relaxed_in": "r²SCAN+rVV10", "starting_structure": "a measured one from the Crystallography Open Database"}, "values": {"stable_charges": null, "transition_levels": null, "formation_energy_with_fermi_level_at_valence_band_top_eV": null, "formation_energy_with_fermi_level_in_mid_gap_eV": null}, "ground_state": {"method": "r²SCAN+rVV10", "program": "our DFT code", "energy_above_hull_meV_per_atom": 179, "magnetic_order": "none"}, "notes_on_the_results": {"notes": ["The band edges are HSE06's, by our DFT code, 4.3 eV apart. Aligned by the mean electrostatic potential, HSE06's valence-band top lies 0.71 eV below r²SCAN+rVV10's, and its conduction-band bottom 0.47 eV above r²SCAN+rVV10's, whose gap is 3.10 eV with the supercell's settings. Unless it is said below, a deep level stays put while those edges move, so its depth changes by that edge's shift.", "The defect's levels aren't settled, since at a charge of +3, +1 and −1 a run didn't finish or didn't settle.", "The study goes on without counting those runs of the defect, so none of the numbers below is settled. That leaves no calculated state at a charge of +3 and +1, though one there may be stable. It may lie far lower, so any formation energy below may be far too high, and any charge beyond those that were calculated is a guess. As the Fermi level rises through the gap, the defect's charge goes from 0 to −1. (0/−1) isn't settled: at a charge of 0, no state was found that holds its hole, but with a calculated band mass of 3.7 free-electron masses that would be bound too tightly for a hydrogen-like model. It isn't known whether the defect can turn positive.", "At a charge of −1, its 3 nearest N (at first 2.15 to 2.38 Å away) move by under 0.05 Å on average.", "Formation energy, not settled: 0.59 eV with the Fermi level in mid-gap (2.48 eV or less at the valence-band top and −1.54 eV at the conduction-band bottom), with a chemical potential, counted from the element at 0 K, of 0.00 eV for Ag, in equilibrium with elemental Ag, elemental C and solid C₃H₆N₆. By these energies the crystal can't form from H₂ and N₂ at 1000 K and 1 bar (−0.71 eV for H and −1.03 eV for N), so, of the growths that its competing phases allow, the one that needs the least of those gases is taken, whether or not it is the best. Where the energy is below zero, the defect would form until it had moved the Fermi level. These energies put the crystal 179 meV per atom above its competing phases of other formulas, so it is taken as level with them, which narrows the chemical potentials' range or fixes them.", "At a charge of +3, +1 and −1 at least one starting structure didn't settle, or rearranged the whole cell, and is left out.", "These further numbers aren't settled. With a calculated band mass of 3.7 free-electron masses, a hydrogen-like model would bind the hole at a charge of 0 by roughly 3.3 eV, though it doesn't hold for so tight an orbit.", "The remaining notes are on the crystal's structure and ground state.", "Its volume ends 7% smaller than in the measured structure from which it began.", "Learned potentials relaxed some other structures of this formula and put them higher, and DFT didn't calculate them, so one may still be lower."], "on_the_method": {"known_error": "This sort of defect wasn't checked systematically, but donors' levels deeper than 0.1 eV were 0.4 eV from measured ones on average, and anion vacancies' 0.6 eV; formation energies were 0.5 eV off for Schottky and Frenkel pairs, nearly all in halides, and a like calculation of neutral oxygen vacancies was 0.8 eV off."}}, "run_times": {"this_property": ["Our DFT code, r²SCAN single point (56 atoms, 24 k-points): 21 s on 4 vCPUs (AMD EPYC).", "Our DFT code, r²SCAN single point (56 atoms, 81 k-points): 20 s on 16 vCPUs (AMD EPYC).", "Our DFT code, r²SCAN single point with band energies, 2 runs (56 atoms, 24 k-points): 15 s (bands at 9 k-points) and 26 s (bands at 22 k-points) on 16 vCPUs (AMD EPYC).", "Our DFT code, HSE06 single point (56 atoms, 24 k-points): 3.0 min on 16 vCPUs (AMD EPYC).", "Our DFT code, r²SCAN single point with band energies (56 atoms, 40 k-points, bands at 4 k-points): 13 s on 16 vCPUs (AMD EPYC).", "Our DFT code, r²SCAN DFPT Γ-point phonons, permittivity and Born charges with their ground state (56 atoms, 24 k-points, further k-points of its own for the field's response): 2.2 min on 16 vCPUs (AMD EPYC).", "pydefect, finite-size charge corrections, 11 runs: 2 to 4 s each on 4 vCPUs, summing to 25 s.", "Its runs, timed or not, include those on the perfect crystal, and any on an element, but not those behind its hull of competing phases."]}}